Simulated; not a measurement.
{"formula": "C17H15CdNO6", "space_group": "C2/c", "property": "point defect", "of": {"defect": "Cd vacancy"}, "method": {"name": "r²SCAN+rVV10 supercell at one k-point, searched from several starting structures in PBEsol, corrected for its size, and set against HSE06's band edges", "program": "VASP 6.6.1, with our DFT code for the band edges and the permittivity, and pydefect 0.10.1 for the correction"}, "notes": ["Charges from +2 to −2 were calculated, in a supercell of 160 atoms whose images lie 10.1 Å apart. There, at one mean-value k-point, away from Γ, VASP relaxed twelve defect structures with PBEsol, and then, with r²SCAN+rVV10, the best at each charge that the defect held. A relaxation stops, often at its first step in the second functional, once it is predicted to gain under 4 meV more in the first or 8 meV in the second, and that gain is counted. One that runs out of steps may have up to 50 meV left. The size correction (after Kumagai and Oba) uses a static permittivity of 3.2 to 4.3 by axis.", "Each charge's spin was chosen at a k-point that splits degenerate levels, and in PBEsol unless another came close there, so a higher one may be the true one.", "The remaining notes are on the crystal's structure and ground state.", "The gap in r²SCAN+rVV10 is typically 20 to 30% too narrow, by our tests."], "caution": "Some of these results are doubtful; see the notes after them.", "values": {"stable_charges": null, "transition_levels": null, "formation_energy_with_fermi_level_at_valence_band_top_eV": null, "formation_energy_with_fermi_level_in_mid_gap_eV": null}, "structure": {"cell": {"a": 10.053, "b": 20.693, "c": 7.569, "beta": 107.81}, "sites": [["N", "4e", 0, 0.2457, 0.25], ["H", "4e", 0, 0.8518, 0.25], ["H", "8f", 0.0226, 0.256, 0.5958], ["H", "8f", 0.0243, 0.453, 0.5953], ["H", "8f", 0.1355, 0.4135, 0.9135], ["H", "8f", 0.1364, 0.2963, 0.9134], ["H", "8f", 0.2048, 0.0295, 0.2151], ["H", "8f", 0.2142, 0.2413, 0.3188], ["H", "8f", 0.2253, 0.1223, 0.3326], ["Cd", "4e", 0, 0.3556, 0.25], ["C", "4e", 0, 0.0396, 0.25], ["C", "4e", 0, 0.1105, 0.25], ["C", "4e", 0, 0.9041, 0.25], ["C", "8f", 0.0213, 0.4118, 0.8545], ["C", "8f", 0.0222, 0.2976, 0.8542], ["C", "8f", 0.1146, 0.0051, 0.2326], ["C", "8f", 0.1157, 0.0621, 0.7342], ["C", "8f", 0.12, 0.2124, 0.2893], ["C", "8f", 0.1244, 0.1458, 0.2925], ["C", "8f", 0.2428, 0.0969, 0.7223], ["O", "8f", 0.0298, 0.3545, 0.5799], ["O", "8f", 0.1619, 0.4363, 0.3128], ["O", "8f", 0.2464, 0.3433, 0.2469]], "relaxed_in": "r²SCAN+rVV10", "starting_structure": "a measured one from the Crystallography Open Database"}, "ground_state": {"method": "r²SCAN+rVV10", "program": "our DFT code", "energy_above_hull_meV_per_atom": 193, "magnetic_order": "none"}, "notes_on_the_results": {"notes": ["The band edges are HSE06's, by our DFT code, 4.3 eV apart. Aligned by the mean electrostatic potential, HSE06's valence-band top lies 0.53 eV below r²SCAN+rVV10's, and its conduction-band bottom 0.39 eV above r²SCAN+rVV10's, whose gap is 3.35 eV with the supercell's settings. Unless it is said below, a deep level stays put while those edges move, so its depth changes by that edge's shift.", "The defect's levels aren't settled, since at a charge of +2, +1, 0 and −1 a run didn't finish or didn't settle.", "The study goes on without counting those runs of the defect, so none of the numbers below is settled. That leaves no calculated state at a charge of +2 and +1, though one there may be stable. It may lie far lower, so any formation energy below may be far too high, and any charge beyond those that were calculated is a guess. As the Fermi level rises through the gap, the defect's charge goes from 0 to −1, then −2. (0/−1) lies 1.43 eV above the valence-band top and 2.84 eV below the conduction-band bottom. (−1/−2) lies 2.98 eV above the valence-band top and 1.29 eV below the conduction-band bottom.", "At a charge of 0, with two unpaired electrons and 62% of the atoms' spin on three O, its nearest N (at first 2.27 Å away) moves about 0.25 Å inwards, its 6 nearest O (at first 2.28 to 2.50 Å away) move by up to 0.3 Å outwards and 0.3 Å inwards, and its 2 nearest C (at first 2.71 Å away) move by up to 0.3 Å outwards. At a charge of −1, with one unpaired electron and 38% of the atoms' spin on one O, its nearest N (at first 2.27 Å away) moves about 0.3 Å inwards, its 6 nearest O (at first 2.28 to 2.50 Å away) move by up to 0.4 Å outwards and 0.3 Å inwards, and its 2 nearest C (at first 2.71 Å away) move by up to 0.3 Å outwards. At a charge of −2, its nearest N (at first 2.27 Å away) moves about 0.35 Å inwards, its 6 nearest O (at first 2.28 to 2.50 Å away) move by up to 0.5 Å outwards, and its 2 nearest C (at first 2.71 Å away) move about 0.2 Å outwards.", "Formation energy, not settled: 5.40 eV with the Fermi level in mid-gap (6.10 eV at the valence-band top and 1.97 eV at the conduction-band bottom), with a chemical potential, counted from the element at 0 K, of −0.19 eV for Cd, in equilibrium with elemental C, solid CH₄ from the Materials Project, solid H₂O from the Materials Project, solid Cd(OH)₂ from the Materials Project and solid NH₃·H₂O. By these energies the crystal can't form from H₂, N₂ and O₂ at 1000 K and 1 bar (−0.71 eV for H, −1.03 eV for N and −1.10 eV for O), so, of the growths that its competing phases allow, the one that needs the least of those gases is taken, whether or not it is the best. These energies put the crystal 193 meV per atom above its competing phases of other formulas, so it is taken as level with them, which narrows the chemical potentials' range or fixes them.", "At a charge of 0 the defect can capture an electron from the conduction-band bottom, which frees 2.84 eV. Its luminescence isn't settled, since its levels aren't, so these numbers are only for information. The atoms then move, by 1.3 amu^½ Å in mass-weighted distance, and give 0.28 eV to phonons, so the emission peaks at 2.56 eV. Of that relaxation, 0.10 eV is the correction for the cell's size, mostly for the ions' polarisation beyond it. The motion and its forces are only those within the cell. By the forces that set off that motion, the phonons' mean energy is 96 meV, and so the Huang–Rhys factor is 2.9. That makes the band 0.38 eV wide at half its height in the cold, and 0.39 eV at 300 K. The two states' parabolas cross 6.0 eV up, which is the classical barrier to capture without light. Any error in HSE06's gap passes into these energies.", "At a charge of +2, +1, 0 and −1 at least one starting structure didn't settle, or rearranged the whole cell, and is left out."], "on_the_method": {"known_error": "This sort of defect wasn't checked systematically, but donors' levels deeper than 0.1 eV were 0.4 eV from measured ones on average, and anion vacancies' 0.6 eV; formation energies were 0.5 eV off for Schottky and Frenkel pairs, nearly all in halides, and a like calculation of neutral oxygen vacancies was 0.8 eV off."}}, "run_times": {"this_property": ["Our DFT code, r²SCAN single point, 2 runs (80 atoms): 12 s (20 k-points) and 19 s (60 k-points) on 16 vCPUs (AMD EPYC).", "Our DFT code, r²SCAN single point with band energies, 4 runs (80 atoms): from 16 s (24 k-points, bands at 4 k-points) to 34 s (20 k-points, bands at 46 k-points) on 16 vCPUs, summing to 98 s.", "Our DFT code, HSE06 single point with band energies (80 atoms, 9 k-points, bands at 2 k-points): 3.3 min on 32 vCPUs (Intel Xeon).", "Our DFT code, r²SCAN DFPT Γ-point phonons, permittivity and Born charges with their ground state (80 atoms, 20 k-points, further k-points of its own for the field's response): 5.7 min on 16 vCPUs (Intel Xeon).", "pydefect, finite-size charge corrections, 8 runs: 2 to 3 s each on 4 vCPUs (AMD EPYC), summing to 20 s.", "Its runs, timed or not, include those on the perfect crystal, and any on an element, but not those behind its hull of competing phases."]}}